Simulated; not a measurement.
{"series": "The residual resistivity of amorphous Ta–Si–N with Ta:Si about 3:2", "what_changes": "the share of N", "about": "These values are gathered from the members' own records, and the series may have further members that aren't given here. A pair of members is compared in the methods that have both. The methods disagree on it if two put it in opposite orders, each by more than any stated margin, and it's otherwise too close to tell if one is within that margin. Signs are counted likewise. A percentage is null where the mean size is within the margin. Agreement between methods doesn't show that they're right.", "quantities": [{"quantity": "the residual resistivity, in µΩ·cm", "methods_and_checks": ["The Kubo–Greenwood formula on plane-wave DFT in VASP, with our own extrapolation from an added scattering rate η to none, in three glasses of about 140 atoms that a learned potential quenched, with their atoms at rest after relaxations by a learned potential and then PBEsol. The cells' scatter leaves a value unsure by several per cent or more, in all the methods alike, so close members' order is unsure. We haven't tested the size of the glass's cell, or the speed of its quench. This method missed its lab check on glasses. r²SCAN (or PBEsol, for one with moments) was off by a factor of 1.5 on average, where our limit for passing is 1.35, against the measured resistivities of 14 amorphous alloys of transition metals with Si, Al or N. It was too low for 12 of them, and sevenfold too low for the richest in Si. It also put two of Ti with Si in the wrong order, among three pairs that differ only in composition. All were of two elements, only one had N, and none had Cu, Ru, Rh, Ir, B, C, O or two transition metals."], "members": [{"member": "10.0 at.% N", "note": "Its Si atoms have on average 0.1 N within 2.2 Å. So fast a quench keeps much of the melt's chemical order, and a real film may have more such bonds, and another resistivity.", "r²SCAN": 185.0, "PBEsol": 180.0, "LDA": 179.0}, {"member": "25.0 at.% N", "note": "Its Si atoms have on average 0.2 N within 2.2 Å. So fast a quench keeps much of the melt's chemical order, and a real film may have more such bonds, and another resistivity.", "r²SCAN": 228.0, "PBEsol": 216.0, "LDA": 215.0}, {"member": "40.0 at.% N", "note": "Above about 300 µΩ·cm, localisation and the functionals' too small gaps matter, so the true value may be far higher. In our lab check, glasses with 65% of Si or more came out too low, by up to sevenfold. Its Si atoms have on average 0.9 N within 2.2 Å. So fast a quench keeps much of the melt's chemical order, and a real film may have more such bonds, and another resistivity.", "r²SCAN": 348.0, "PBEsol": 312.0, "LDA": 310.0}], "agreement": {"margin": 10.0, "all methods": {"on_each_member's_sign": {"agree": 3, "disagree": 0}, "on_each_pair's_order": {"agree": 3, "disagree": 0}}, "PBEsol against r²SCAN": {"on_each_member's_sign": {"agree": 3, "disagree": 0}, "on_each_pair's_order": {"agree": 3, "disagree": 0}, "mean_difference": -17.7, "mean_absolute_difference_as_percent_of_the_mean_size": 7.0, "mean_absolute_difference_in_changes_between_members_as_percent_of_their_mean_size": 19.0}, "LDA against r²SCAN": {"on_each_member's_sign": {"agree": 3, "disagree": 0}, "on_each_pair's_order": {"agree": 3, "disagree": 0}, "mean_difference": -19.0, "mean_absolute_difference_as_percent_of_the_mean_size": 7.5, "mean_absolute_difference_in_changes_between_members_as_percent_of_their_mean_size": 19.6}}}]}